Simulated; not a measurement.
{"formula": "RbNaBi2O4", "space_group": "C2", "property": "band gap", "method": {"name": "HSE06, without phonons or spin–orbit coupling, but for the values that name the coupling", "program": "dft", "known_error": "In our tests on 150 semiconductors to which it gave 1 to 4 eV, HSE06 missed the measured gap by 0.3 eV on average, and was up to about 1 eV too narrow in ionic ones."}, "notes": ["HSE06's band edges were sought on its k-mesh, at points where the ground state's bands lie at or near their edges, and where its own levels pointed to a narrower gap. So a place that symmetry doesn't fix is usually taken from those bands, and is only rough.", "The change that spin–orbit coupling makes to the gap is from HSE06 made self-consistent with it.", "In our tests on 16 gaps under 4 eV, HSE06 with the coupling was 0.2 eV narrower than measured on average, and it can be 1 eV narrower in an ionic crystal.", "Coordinates of k are in the reciprocal axes of the conventional cell."], "structure": {"cell": {"a": 7.676, "b": 9.045, "c": 5.858, "beta": 127.29}, "sites": [["Rb", "2a", 0, 0, 0], ["Na", "2b", 0, 0.2277, 0.5], ["Bi", "2a", 0, 0.567, 0], ["Bi", "2b", 0, 0.7606, 0.5], ["O", "4c", 0.2049, 0.6216, 0.477], ["O", "4c", 0.2066, 0.7138, 0.9914]], "relaxed_in": "r²SCAN", "starting_structure": "a calculated one from the Open Quantum Materials Database"}, "values": {"band_gap_eV": 3.09, "gap_type": "indirect, but nearly direct", "valence_top_at": "zone-boundary point k = (0, 1, 0)", "conduction_bottom_at": "near k = (0.12, 1, 0.07)", "least_direct_gap_eV": 3.11, "least_direct_gap_at": "near k = (0.1, 1, 0.06)", "band_gap_with_spin_orbit_eV": 2.98, "least_direct_gap_with_spin_orbit_eV": 3.0}, "ground_state": {"method": "r²SCAN", "program": "dft", "energy_above_hull_meV_per_atom": 40, "band_gap_eV": 2.47, "band_gap_with_spin_orbit_eV": 2.35, "magnetic_order": "none"}, "notes_on_the_results": {"notes": ["At their nearest, the two edges' k-points lie 0.19 Å⁻¹ apart."]}, "run_times": {"this_property": ["HSE06 single point with band energies, 2 runs (8 atoms, bands at 4 k-points): 9 s (3×3×3 k-mesh) and 24 s (60 k-points) on 16 vCPUs (Intel Xeon).", "HSE06+SOC single point with band energies (8 atoms, 3×3×3 k-mesh, bands at 4 k-points): 97 s on 16 vCPUs (Intel Xeon).", "Together these used 35 vCPU-minutes."]}}